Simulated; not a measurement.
{"formula": "BiPO4", "space_group": "P3_121", "property": "Bader charges", "method": {"name": "r²SCAN, with Bader's analysis of the density", "program": "our DFT code", "known_error": "In our tests on over 100 crystals, our DFT code's and VASP's mean charges of an element differed by 0.01 e in the median, and by about 0.3 e at most, in perchlorates, where our DFT code's match a calculation with all the electrons."}, "notes": ["A Bader charge is not an oxidation state: in a salt it's usually smaller, and in an alloy it also counts how the atoms share the space.", "Our own script averages the atoms' charges, and gives any maximum of the density on a bond between two like atoms of a non-metal or metalloid to those atoms.", "The values leave out spin–orbit coupling.", "The remaining notes are on the crystal's structure and ground state.", "A real form can lie above another if it is made at high pressure or temperature. DFT can also misrank two forms, as r²SCAN puts rutile above anatase, and hcp Co above bcc.", "With spin–orbit coupling a gap in r²SCAN is usually too narrow, so it needn't be nearer the real one than the gap without."], "caution": "The crystal's structure or ground state is in some doubt; see the notes after the results.", "values": {"mean_charges_e": {"Bi": 2.16, "P": 3.87, "O": -1.51}, "mean_basin_volumes_Å3": {"Bi": 18.1, "P": 2.8, "O": 15.7}}, "structure": {"cell": {"a": 7.004, "c": 6.473}, "sites": [["Bi", "3a", 0.4847, 0, "1/3"], ["P", "3b", 0.4388, 0, "5/6"], ["O", "6c", 0.1231, 0.6237, 0.3268], ["O", "6c", 0.158, 0.3931, 0.0382]], "relaxed_in": "r²SCAN", "starting_structure": "a calculated one from the Materials Project"}, "ground_state": {"method": "r²SCAN", "program": "our DFT code", "energy_above_hull_meV_per_atom": 10, "magnetic_order": "none"}, "notes_on_the_results": {"notes": ["The basins leave out 9% of the cell, where the density is under 0.001 electrons per bohr³.", "The remaining notes are on the crystal's structure and ground state.", "The crystal lies 10 meV per atom above another structure of this formula, one from the Materials Project in space group P2_1/c.", "Without spin–orbit coupling, a wide gap in r²SCAN of an oxide of Bi is typically within about 10% of the measured edge of absorption."]}, "run_times": {"this_property": ["Our DFT code, r²SCAN single point with Bader charges (18 atoms, 162 k-points): 34 s on 4 vCPUs (AMD EPYC)."]}}